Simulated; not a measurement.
{"formula": "Y3Al5O12", "space_group": "Ia-3d", "property": "the electronic and static permittivities, Born charges and optical vibrations at Γ", "method": {"name": "the dielectric response, starting from the crystal as relaxed in r²SCAN0", "program": "our DFT code", "run_in": "r²SCAN0", "as_run": ["Our DFT code calculated the response to a field and the vibrations at Γ by perturbation theory in r²SCAN0, for the relaxed crystal. The force constants come from a coarser k-mesh than usual, and are corrected by the change that r²SCAN shows between the two."], "by_quantity": ["birefringence: r²SCAN0, of the electrons alone, at long wavelengths; in size", "refractive index: r²SCAN0, of the electrons alone, at long wavelengths"], "in_general": "Perturbation theory gives the electronic permittivity and, except in most magnets, the Born charges. Where it can't take the ground state's functional, another stands in. Harmonic vibrations give the ions' part. Against measurements, r²SCAN's electronic permittivity was typically 5% off (HSE06's 2%), at worst 31% high or 66% low, and the top frequency 3%. Across 120 crystals, r²SCAN's static permittivity was typically 4% off below 20, and 21% above. Our DFT code gives the electrons' response and force constants. A repeat uses VASP. Our own scripts take slopes where runs give only forces or Berry phases, impose symmetry and sum rules, find the modes, and apply Gonze and Lee's formulas."}, "notes": ["Our DFT code calculated the response to a field and the vibrations at Γ by perturbation theory in r²SCAN0, for the relaxed crystal. The force constants come from a coarser k-mesh than usual, and are corrected by the change that r²SCAN shows between the two."], "structure": {"cell": {"a": 11.945}, "sites": [["Y", "24c", 0.125, 0, 0.25], ["Al", "16a", 0, 0, 0], ["Al", "24d", 0.375, 0, 0.25], ["O", "96h", 0.0307, 0.0503, 0.649]], "relaxed_in": "r²SCAN0", "starting_structure": "a measured one from the Crystallography Open Database"}, "values": {"electronic_permittivity": 3.17, "static_permittivity": 10.4, "refractive_index": 1.782, "birefringence": 0, "lowest_optical_vibration_at_Γ_in_cm⁻¹": 124, "highest_vibration_at_Γ_without_the_longitudinal_shift_in_cm⁻¹": 892, "highest_vibration_at_Γ_with_the_longitudinal_shift_in_cm⁻¹": 892}, "notes_on_the_results": {"notes": ["Electronic permittivity ε∞, with the ions held: 3.17. Well below the gap and above the vibrations, the mean gives a refractive index of 1.782.", "Born charges in e, as means over directions: Y +3.63, Al1 +3.03, Al2 +2.69 (principal values +2.53, +2.53 and +3.01), O −2.09.", "Static permittivity, with the ions free and the cell held: 10.4. Of the 7.25 that the ions add to the mean, 1.50 comes from the vibration at 166 cm⁻¹ (kinetic energy 64% Y, 19% O and 17% Al), 1.18 from that at 465 cm⁻¹ (74% Al and 23% O) and 0.83 from that at 445 cm⁻¹ (63% O and 36% Al). The polar vibrations' mean frequency, weighted by what each adds and taken over inverse squares, is 274 cm⁻¹. That leaves out those under 166 cm⁻¹, which together add only 0.08.", "Optical vibrations at Γ, without the longitudinal shift, run from 124 to 892 cm⁻¹, and number 237. The lowest one's kinetic energy is 82% Y and 11% O, and the highest one's 58% O and 42% Al. With the field that a long polar wave brings, the polar vibrations reach 882 cm⁻¹ at most, so the highest frequency is still the 892 of one that isn't polar."]}, "run_times": {"this_calculation": ["Our DFT code, r²SCAN0 DFPT Γ-point phonons with their ground state (80 atoms, 2×2×2 k-mesh): 89 min on 32 vCPUs (AMD EPYC).", "Our DFT code, r²SCAN DFPT Γ-point phonons with their ground state, 2 runs (80 atoms): 41 s (2×2×2 k-mesh) and 5.1 min (3×3×3 k-mesh) on 16 vCPUs.", "Our DFT code, r²SCAN0 single point (80 atoms, 2×2×2 k-mesh): 46 s on 16 vCPUs (Intel Xeon).", "Our DFT code, r²SCAN0 DFPT permittivity and Born charges with their ground state (80 atoms, 2×2×2 k-mesh): 4.9 min on 32 vCPUs (AMD EPYC).", "Together these used 52 vCPU-hours."]}}